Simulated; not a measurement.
{"formula": "Rh2Al5", "space_group": "P6_3/mmc", "property": "lattice thermal conductivity", "of": {"temperature_K": 300}, "method": {"name": "the phonons' Boltzmann equation with three-phonon, four-phonon and isotope scattering but none by electrons, and wave-like tunnelling between branches, on forces from r²SCAN", "program": "The DFT code, phono3py 4.13 and FourPhonon 1.3, with our own scripts for the force constants", "known_error": "In our test on six metals, against the lattice's part in published calculations that have the electrons' scattering, three came within 15% and three were about 2 to 4 times too high, and four carbides and nitrides that we checked for their high values were 4 to 9 times too high."}, "notes": ["The conductivity is a mean over directions, for the perfect lattice as it is at 0 K, whether or not that survives to this temperature.", "The force constants were fitted to the forces in 46 randomly displaced supercells, without the long-range forces of Born charges, which need a gap.", "In r²SCAN the crystal has no gap, or one of under 0.1 eV. Heat that electrons carry, which is most of a good metal's, is left out, and so is their scattering of phonons. In our test, InAs, InSb and black phosphorus, whose calculated gaps are under 0.1 eV, came within 13% of their measured conductivities. Cu, TiC and θ-TaN came within 15% of the lattice's part in published calculations that have that scattering, but W was 4 times as high. Al was about 2 to 3.5 times as high as published even without it.", "The strongest bonds set the cubic forces' share, which says little of a loosely held atom.", "The carriers' medians are weighted by the heat that each mode carries, and that of the free path needn't be the product of the other two. These medians follow whichever modes still carry the heat, so more scattering can raise them.", "Branches are counted from the lowest at each wavevector.", "The phonons' mesh has 125 wavevectors, and a listed mode's share of the heat is that of all its equivalent wavevectors together. The modes nearest Γ also stand for the longer waves that the mesh misses, so their shares, and those of the lowest frequencies, depend on the mesh.", "Tunnelling between branches is in the conductivity, and is left out of the shares of the heat and of the medians. Tunnelling isn't calculated again for any figure in grains, with one isotope or without four-phonon scattering.", "The grains' walls are taken to scatter every phonon.", "The heat capacity and the diffusivity too are the vibrations' alone.", "The supercells' electrons are smeared by 0.2 eV, which weakens any anomaly that comes from the Fermi surface.", "Wavevectors q are in the reciprocal axes of the conventional cell."], "values": {"conductivity_W_per_m_K": 5.2, "conductivity_by_axis_W_per_m_K": {"a": 4.8, "b": 4.8, "c": 6.2}, "isotopically_pure_conductivity_W_per_m_K": 5.2, "conductivity_in_100_nm_grains_W_per_m_K": 3.5, "lattice_thermal_diffusivity_mm2_per_s": 2.2, "isochoric_heat_capacity_MJ_per_m3_K": 2.43, "heat_carriers": {"median_free_path_nm": 44, "median_speed_km_per_s": 3.5, "median_lifetime_ps": 9.4, "percent_of_heat_capacity_that_carries_half_the_heat": 0.53}, "frequency_below_which_heat_is_carried_cm-1": {"50%": 67, "90%": 149}, "percent_of_heat_by_frequency_cm-1": {"0 to 40": 14, "40 to 60": 11, "60 to 80": 36, "80 to 100": 15, "100 to 120": 8, "120 to 140": 5, "140 to 160": 3, "160 to 180": 2, "180 to 200": 2, "over 200": 4}, "percent_of_heat_by_branch": {"1": 20, "2": 25, "3": 31, "4": 3, "5": 2, "6": 1, "7 to 84": 17}, "modes_that_carry_the_most_heat": [{"branch": 3, "at": "q = (1/5, 0, 0)", "equivalent_wavevectors": 6, "frequency_cm-1": 63, "speed_km_per_s": 6.1, "lifetime_ps": 19, "percent_of_heat": 12.5}, {"branch": 3, "at": "q = (1/5, 0, 1/5)", "equivalent_wavevectors": 12, "frequency_cm-1": 85, "speed_km_per_s": 5.8, "lifetime_ps": 8.6, "percent_of_heat": 8.6}, {"branch": 3, "at": "q = (0, 0, 1/5)", "equivalent_wavevectors": 2, "frequency_cm-1": 60, "speed_km_per_s": 6.8, "lifetime_ps": 30, "percent_of_heat": 7.5}, {"branch": 2, "at": "q = (1/5, 0, 1/5)", "equivalent_wavevectors": 12, "frequency_cm-1": 51, "speed_km_per_s": 3.6, "lifetime_ps": 17, "percent_of_heat": 6.8}, {"branch": 2, "at": "q = (1/5, 0, 0)", "equivalent_wavevectors": 6, "frequency_cm-1": 39, "speed_km_per_s": 3.9, "lifetime_ps": 19, "percent_of_heat": 5.1}, {"branch": 1, "at": "q = (1/5, 0, 0)", "equivalent_wavevectors": 6, "frequency_cm-1": 36, "speed_km_per_s": 3.5, "lifetime_ps": 21, "percent_of_heat": 4.6}, {"branch": 1, "at": "q = (1/5, 0, 1/5)", "equivalent_wavevectors": 12, "frequency_cm-1": 49, "speed_km_per_s": 3.5, "lifetime_ps": 13, "percent_of_heat": 4.6}, {"branch": 2, "at": "q = (1/5, 1/5, 1/5)", "equivalent_wavevectors": 12, "frequency_cm-1": 72, "speed_km_per_s": 3.3, "lifetime_ps": 10, "percent_of_heat": 2.7}], "heat_capacity_weighted_anharmonic_linewidth_percent_of_frequency": 1.4, "cubic_forces_at_classical_thermal_displacements_percent_of_harmonic": 15, "four_phonon_percent_of_heat_carrying_phonons_scattering": 5, "tunnelling_percent_of_conductivity": 6}, "structure": {"cell": {"a": 7.898, "c": 7.837}, "sites": [["Rh", "2c", "1/3", "2/3", 0.25], ["Rh", "6h", 0.8702, 0.7404, 0.25], ["Al", "2a", 0, 0, 0], ["Al", "6h", 0.5282, 0.0564, 0.25], ["Al", "12k", 0.192, 0.384, 0.0596]], "relaxed_in": "r²SCAN", "starting_structure": "a calculated one from the Materials Project"}, "ground_state": {"method": "r²SCAN", "program": "dft", "energy_above_hull_meV_per_atom": 0, "magnetic_order": "none"}, "notes_on_the_results": {"notes": ["The conductivity would be 5% higher without four-phonon scattering, and unchanged in the relaxation-time approximation.", "Our own correction for the longest sound waves, which phono3py's mesh samples poorly, gives 20% of the conductivity.", "A separate calculation of its harmonic spectrum, by frozen waves, found no imaginary mode at its own wavevectors."]}, "run_times": {"this_property": ["Drawing of randomly displaced supercells: 2 s on 4 vCPUs (AMD EPYC).", "r²SCAN single point, 50 runs: from 44 s (84 atoms, 16 k-points) to 11 min (140 atoms, 12 k-points) on 16 vCPUs, summing to 2.1 h.", "phono3py and FourPhonon, phonon Boltzmann transport with three-phonon scattering and randomly sampled four-phonon processes, after a fit of force constants to given forces (28 atoms, 125 three-phonon q-points): 88 s on 16 vCPUs (Intel Xeon).", "Together these used 35 vCPU-hours."]}}